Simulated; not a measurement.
{"formula": "Ba2Nb2O7", "space_group": "Cmc2_1", "property": "barrier to an ion's migration", "of": {"ion": "Ba", "charge": 2, "mechanism": "vacancy", "path": "the easiest"}, "method": {"name": "r²SCAN in a supercell, on paths from nudged elastic bands in the learned potential PET-MAD", "program": "The DFT code, with UPET 0.3.1 and ASE 3.30 for the paths", "known_error": "For doubly charged ions in crystals without moments we have compared only four barriers with measurements, which plain r²SCAN missed by 0.1 to 0.3 eV, three of them too low."}, "notes": ["The barrier is the least energy, above the lowest form of one isolated vacancy, at which the hops that were found join into an endless path. The energy to make the vacancy, its binding to other defects, and zero-point motion are left out.", "The supercell has 88 atoms and repeats every 10.0 Å, with the crystal's lattice held. The vacancy is made by removing Ba²⁺, against a uniform background charge, so no polaron goes with it.", "The potential's own figures come from structures that the learned potential PET-MAD relaxed and DFT didn't. The potential was trained on r²SCAN, and has no notion of charge.", "Within one search, any second potential only recalculates the energies, with no atom moved, and its figures aren't given here.", "An element's sites are numbered in the order in which the structure lists them.", "The search follows a limited number of forms and hops, and can miss a lower path.", "Fixed settings of the search for hops, unless a run says otherwise: BFGS relaxes the defect's forms to 0.015 eV/Å or for 150 steps, whichever comes first. Each hop is first relaxed halfway along, in up to 5 of the roomiest ways past the atoms in between. Only hops that may bear on a barrier, and a few more, get a band, by one of those ways. Another way gets one only if its middle lies below that band's top, so a lower way can be missed. A band starts with 5 to 9 images between its ends, and has springs of 1 eV/Å² and the improved tangent. FIRE moves it to 0.3 eV/Å or for 25 steps, and then, with its top image climbing and looser limits for the others, to 0.04 eV/Å or for 80 steps. A band that passes a resting place is split there. A top image that hasn't settled is then moved on its own, by BFGS. A hop is given up if its ends relax to other places, if over 0.12 eV/Å is left on its top image, or if an atom jumps over 2.2 Å between images. In a larger cell BFGS relaxes each form and saddle to 0.01 eV/Å or for 110 steps, with a saddle kept from moving along its unstable mode, or along its band if none is found. It counts as lost there if its fastest atom's distance to one of its 4 nearest neighbours changes by over 0.3 Å. Any band still running 120 minutes into the search is stopped, and so is any relaxation at 180 minutes.", "Fixed settings of the denser bands in PET-MAD: up to 12 hops that still have no saddle, and may decide the easiest path or the barrier that was asked for, get such bands from two starts, and keep the lower. Those have 7 to 35 images between their ends, whatever number the run has set, and springs of 5 eV/Å². FIRE moves them whole for up to 250 steps, and only then do their top images climb, by BFGS. They are given up 220 minutes into the search, and in this potential the search's other two limits on time are 180 minutes longer than usual.", "Fixed settings of DFT's correction of a hop: it takes up to 10 quasi-Newton steps, which start from the potential's force constants and move no atom over 0.2 Å. They end once the next is predicted to change the energy by under 0.02 eV, or 0.06 after the last that is allowed, and that change is added. A saddle whose first forces reach 0.15 eV/Å (rms) is also tested by a step off it, if any step is left.", "The remaining notes are on the crystal's structure and ground state.", "In a wide-gap oxide of Ti, V, Nb, Ta, Mo or W, the gap in r²SCAN is typically 0 to 15% below the measured edge of absorption, by our tests."], "caution": "Some of these results are doubtful; see the notes after them.", "values": {"barrier_eV": 1.78, "path_crosses_the_crystal": "along c", "hops_calculated_in_DFT": [{"between": "Ba1 and Ba1", "length_Å": 4.11, "direction": "in the bc plane", "saddle_above_the_lowest_form_eV": 1.78}], "neighbours_of_the_moving_ion": {"at_the_limiting_saddle": "6 O at 2.61 to 2.83 Å, 2 more O at 3.08 to 3.18 Å and 4 Nb at 3.38 to 3.57 Å", "nearest_other_atom_there": "O at 3.70 Å", "nearest_O_there_had_they_not_moved": "1.78 to 3.13 Å", "nearest_O_when_it_is_on_its_lattice_site": "12 at 2.71 to 3.16 Å"}, "by_the_learned_potential_alone": {"barrier_without_size_correction_eV": null, "energies_along_the_limiting_hop_without_size_correction_eV": [0.01, 0.48, 1.13, 1.47, 1.59, 1.34, 1.26, 0.53, 0.0], "limiting_hop_bows_by_Å": 0.2}}, "structure": {"cell": {"a": 4.018, "b": 27.277, "c": 6.019}, "sites": [["Ba", "4a", 0, 0.0514, 0], ["Ba", "4a", 0, 0.2008, 0.4276], ["Nb", "4a", 0, 0.3364, 0.451], ["Nb", "4a", 0, 0.4389, 0.9934], ["O", "4a", 0, 0.0531, 0.5242], ["O", "4a", 0, 0.1527, 0.9833], ["O", "4a", 0, 0.2873, 0.6632], ["O", "4a", 0, 0.2968, 0.2116], ["O", "4a", 0, 0.3906, 0.7828], ["O", "4a", 0, 0.403, 0.2788], ["O", "4a", 0, 0.4941, 0.7899]], "relaxed_in": "r²SCAN", "starting_structure": "a guess, made by putting other elements into another crystal's structure, and relaxing or resizing it with learned potentials"}, "ground_state": {"method": "r²SCAN", "program": "dft", "energy_above_hull_meV_per_atom": 10, "magnetic_order": "none"}, "notes_on_the_results": {"notes": ["As the potential relaxes it in this supercell, without DFT, the vacancy is lowest at Ba1. It is 0.50 eV higher at Ba2.", "The barrier isn't corrected for the strain between the defect and its periodic copies, which is often worth 0.1 eV. The potential's correction, from a cell of 264 atoms (16.1 Å), wasn't applied, since its energies shift there against each other by up to 0.55 eV, which is more than strain would explain, so the cell's size may matter more than usual. With the larger cell's energies, the potential's own barrier would go from 1.59 to 2.13 eV. No elastic band was run there, and its forms and saddles were only relaxed again, so one of them may have turned into another. By a sum over point charges, the charge's interaction with its copies makes the barrier too high by about 0.4 eV divided by the static permittivity, which wasn't calculated.", "On the potential's vacancy and saddle, r²SCAN found forces of 0.20 eV/Å (rms). Relaxing them in r²SCAN moved atoms by up to 0.07 Å. That took 1 step for the vacancy and 1 step for the saddle.", "Of 10 candidate hops, the potential has a finished band for 6. The search dropped 2 of the 10 beforehand, for lying over about 5 eV halfway or for sliding to another resting place. With no correction for the cell's size, it has the limiting hop's top at 1.59 eV. The lowest hops that this calculation left to the potential are one from Ba1 to Ba2, of 4.82 Å in the bc plane, with its top at 2.47 eV; one from Ba2 to Ba2, of 4.02 Å along a, at 2.66 eV; one from Ba2 to Ba2, of 4.51 Å, at 3.11 eV. Those with no finished band include one from Ba1 to Ba1, of 6.02 Å along c, whose roughly relaxed middle lies at 4.61 eV.", "Joining hops into one network in all three directions takes 3.24 eV, by a calculation that rests partly on structures which only the potential relaxed.", "The potential's own barrier has no value, since the top of a hop that may decide the barrier changes from 1.59 to 2.13 eV between supercells of 88 and 264 atoms. Taken as they stand, its energies give 1.59 eV in this supercell."]}, "run_times": {"this_property": ["The learned potential PET-MAD, relaxations and nudged elastic bands for a vacancy's hops, then single points of the smaller cell in PET-OMat (87 atoms, at least 6 paths, minima and saddles relaxed again with 263 atoms): 34 min on 16 vCPUs (AMD EPYC).", "The learned potential PET-MAD, finite-difference Hessian to precondition DFT's steps, 2 runs (87 atoms): 73 to 87 s each on 4 vCPUs (Intel Xeon).", "r²SCAN single point, 5 runs (87 atoms, 1 k-point, charged cell): 43 to 47 s each on 4 vCPUs (Intel Xeon), summing to 3.8 min.", "Together these used 9.5 vCPU-hours."]}}